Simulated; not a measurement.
{"formula": "SbXeF7", "space_group": "P2_1/c", "property": "effective masses", "method": {"name": "r²SCAN+rVV10 without spin–orbit coupling or phonons, as the bare bands' conductivity masses, averaged over each edge's carriers at 300 K", "program": "The DFT code and BoltzTraP2 26.3.1"}, "notes": ["A carrier's mass is the harmonic mean over directions.", "The distance to the next band is the least at one k-point, among the states within 0.1 eV of the edge.", "A density-of-states mass gives the effective density of states at 300 K, and can lie under the conductivity mass where a band isn't parabolic.", "Spin–orbit coupling on its heavy atoms can change the masses markedly.", "Values are capped at 50 mₑ. A heavier mass is only rough, and the interpolation's noise can make it far too light.", "Coordinates of k are in the reciprocal axes of the conventional cell.", "The remaining notes are on the crystal's structure and ground state.", "In a crystal of molecules, the gap in r²SCAN+rVV10 was typically 35 to 45% narrower than by G₀W₀ in our tests.", "With spin–orbit coupling a gap in r²SCAN+rVV10 is usually too narrow, so it needn't be nearer the real one than the gap without."], "caution": "Some of these results are doubtful; see the notes after them.", "values": {"electron_mass_mₑ": 2.6, "electron_masses_by_direction_mₑ": {"along b": 1.9, "at 5° from c": 2.7, "at 5° from the normal to the bc plane": 4.0}, "electron_density_of_states_mass_mₑ": 2.4, "effective_density_of_conduction_states_at_300_K_per_cm3": 9.6e+19, "conduction_bottom_at": "Γ", "distance_to_the_next_conduction_band_eV": 0.07, "hole_mass_mₑ": 26, "hole_masses_by_direction_mₑ": {"along b": 17, "at 14° from a": 22, "at 14° from the normal to the ab plane": "over 50"}, "hole_density_of_states_mass_mₑ": 20, "effective_density_of_valence_states_at_300_K_per_cm3": 2.3e+21, "valence_top_at": "Γ", "distance_to_the_next_valence_band_eV": 0.0}, "structure": {"cell": {"a": 5.123, "b": 11.201, "c": 10.611, "beta": 96.4}, "sites": [["Sb", "4e", 0.0913, 0.0078, 0.2627], ["Xe", "4e", 0.465, 0.7313, 0.9759], ["F", "4e", 0.0188, 0.6324, 0.1365], ["F", "4e", 0.0864, 0.5684, 0.3873], ["F", "4e", 0.189, 0.0875, 0.6962], ["F", "4e", 0.2299, 0.6258, 0.6864], ["F", "4e", 0.2877, 0.5515, 0.9253], ["F", "4e", 0.3748, 0.1191, 0.9762], ["F", "4e", 0.3961, 0.0971, 0.2433]], "relaxed_in": "r²SCAN+rVV10", "starting_structure": "a measured one from the Crystallography Open Database"}, "ground_state": {"method": "r²SCAN+rVV10", "program": "dft", "energy_above_hull_meV_per_atom": 0, "magnetic_order": "none"}, "notes_on_the_results": {"notes": ["Holes, whose edge lies at Γ: 17.2 mₑ along b, 22.1 at 14° from a and 76 at 14° from the normal to the ab plane, with a harmonic mean of 25.7. Their density-of-states mass, with all bands and valleys, is 20.1 mₑ. At the edge's own wavevector, the next band lies 0.04 eV lower. Among the states within 0.1 eV of the edge, that vertical distance falls to zero.", "With spin–orbit coupling the valence top is at a point near k = (0.13, 0.21, 0.29), so the holes' masses may differ from these.", "The remaining notes are on the crystal's structure and ground state.", "The ground state's band edges weren't searched for again with spin–orbit coupling, so its gap with that may be too wide."], "on_the_method": {"known_error": "We have no test on crystals of molecules or on bands as narrow as its holes', whose masses depend strongly on the functional, and whose real carriers often hop as small polarons."}}, "run_times": {"this_property": ["r²SCAN+rVV10 single point with band energies, 6 runs (36 atoms, 20 k-points): from 23 s (bands at 36 k-points) to 3.2 min (bands at 320 k-points) on 16 vCPUs, summing to 7.6 min.", "BoltzTraP2, band interpolation and Boltzmann transport (36 atoms, 12 bands, 560 irreducible k-points): 13 s on 4 vCPUs (AMD EPYC).", "Together these used 2.0 vCPU-hours."]}}